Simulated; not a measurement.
{"formula": "RbPaOSe2", "space_group": "P2_1/m", "property": "effective masses", "method": {"name": "r²SCAN+rVV10 without spin–orbit coupling or phonons, as the bare bands' conductivity masses, averaged over each edge's carriers at 300 K", "program": "The DFT code and BoltzTraP2 26.3.1"}, "notes": ["A carrier's mass is the harmonic mean over directions.", "The distance to the next band is the least at one k-point, among the states within 0.1 eV of the edge.", "A density-of-states mass gives the effective density of states at 300 K, and can lie under the conductivity mass where a band isn't parabolic.", "Values are capped at 50 mₑ. A heavier mass is only rough, and the interpolation's noise can make it far too light.", "In reality an actinide's 5f bands are much changed by spin–orbit coupling and by correlation, which are left out, so the figures for any edge that is made of them are only a rough guide.", "Coordinates of k are in the reciprocal axes of the conventional cell.", "The remaining notes are on the crystal's structure and ground state.", "Few compounds of Pa have been made, so a missing competing phase is likelier than usual.", "The gap in r²SCAN+rVV10 is typically 20 to 30% too narrow, by our tests.", "With spin–orbit coupling a gap in r²SCAN+rVV10 is usually too narrow, so it needn't be nearer the real one than the gap without."], "caution": "Some of these results are doubtful; see the notes after them.", "values": {"electron_mass_mₑ": 34, "electron_masses_by_direction_mₑ": {"along b": 23, "at 3° from c": 24, "at 3° from the normal to the bc plane": "over 50"}, "electron_density_of_states_mass_mₑ": 22, "effective_density_of_conduction_states_at_300_K_per_cm3": 2.7e+21, "conduction_bottom_at": "near k = (0.38, 0.16, 0.03)", "distance_to_the_next_conduction_band_eV": 0.0, "hole_mass_mₑ": 4.8, "hole_masses_by_direction_mₑ": {"at 12° from the normal to the ab plane": 3.5, "along b": 4.3, "at 12° from a": 8.7}, "hole_density_of_states_mass_mₑ": 7.8, "effective_density_of_valence_states_at_300_K_per_cm3": 5.4e+20, "valence_top_at": "near k = (0.15, 0.02, 0.15)", "distance_to_the_next_valence_band_eV": 0.01}, "structure": {"cell": {"a": 7.732, "b": 4.278, "c": 9.234, "beta": 106.03}, "sites": [["Rb", "2e", 0.1886, 0.25, 0.3103], ["Pa", "2e", 0.305, 0.25, 0.8202], ["O", "2e", 0.0554, 0.25, 0.7638], ["Se", "2e", 0.663, 0.25, 0.3692], ["Se", "2e", 0.6897, 0.25, 0.9616]], "relaxed_in": "r²SCAN+rVV10", "starting_structure": "a calculated one from the Alexandria database"}, "ground_state": {"method": "r²SCAN+rVV10", "program": "dft", "energy_above_hull_meV_per_atom": 62, "magnetic_order": "none"}, "notes_on_the_results": {"notes": ["Electrons, whose edge lies at a point near k = (0.38, 0.16, 0.03): 23.0 mₑ along b, 24.1 at 3° from c and 280 at 3° from the normal to the bc plane, with a harmonic mean of 33.9. Their density-of-states mass, with all bands and valleys, is 22.4 mₑ. At the edge's own wavevector, the next band lies 0.14 eV higher. Among the states within 0.1 eV of the edge, that vertical distance falls to zero.", "HSE06 puts the conduction bottom at zone-boundary point k = (0.5, 0, 0), so the electrons' masses may differ from these.", "HSE06 puts the valence top at zone-boundary point k = (0.5, 0, 0), so the holes' masses may differ from these."], "on_the_method": {"known_error": "We have no test on bands as narrow as its electrons' and holes', whose masses depend strongly on the functional, and whose real carriers often hop as small polarons."}}, "run_times": {"this_property": ["r²SCAN+rVV10 single point with band energies, 5 runs (10 atoms, 36 k-points): from 4 s (bands at 52 k-points) to 18 s (bands at 284 k-points) on 16 vCPUs, summing to 62 s.", "r²SCAN+rVV10 single point with band energies (10 atoms, 36 k-points, bands at 2 k-points): 13 s on 4 vCPUs (Intel Xeon).", "BoltzTraP2, band interpolation and Boltzmann transport (10 atoms, 13 bands, 574 irreducible k-points): 12 s on 4 vCPUs (AMD EPYC).", "Together these used 18 vCPU-minutes."]}}